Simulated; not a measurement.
{"formula": "Ta3Ga2", "space_group": "P4/mbm", "property": "surface energy and work function", "of": {"face": "(1 0 0)", "terminations": ["Ta, with Ga at 0.86 Å beneath it as cut", "Ga, with Ta at 0.34 Å beneath it as cut"]}, "method": {"name": "r²SCAN on a slab", "program": "dft", "known_error": "In our r²SCAN tests, work functions were 0.2 eV too low on average and up to 0.7 (37 faces of 16 crystals), and five elements' mean surface energies within 21% of measurement; compounds' are untested."}, "notes": ["The surface stress is rough: in our test on one face of a metal, it went from 0.8 to 1.9 N/m with the mesh and the thickness.", "The cut breaks 29.2 Ta–Ta (3.07 to 3.58 Å), 25.0 Ta–Ga (2.71 to 2.73 Å) and 4.2 Ga–Ga (2.44 Å) bonds per nm², for the two new faces together.", "The slab's two sides differ, so its energy and stress are their means, and any pair of numbers is in the order of the terminations.", "The slab is bare and stoichiometric. A learned potential (PET-OMat) chose its cut and starting positions, from which r²SCAN relaxed it, with its middle held. A reconstruction may have been missed, and no other thickness was tried.", "The values leave out spin–orbit coupling."], "structure": {"cell": {"a": 6.854, "c": 3.495}, "sites": [["Ta", "2a", 0, 0, 0], ["Ta", "4h", 0.1753, 0.6753, 0.5], ["Ga", "4g", 0.3744, 0.8744, 0]], "relaxed_in": "r²SCAN", "starting_structure": "a calculated one from the Materials Project", "slab": {"atoms": 20, "thickness_A": 13.7, "surface_cell": {"a": 3.5, "b": 6.85, "gamma": 90.0}}}, "values": {"mean_surface_energy_J_per_m2": 2.7, "work_function_eV": [3.67, 4.36], "mean_tensile_surface_stress_averaged_over_directions_N_per_m": 2.1, "outer_atoms_move_out_from_slab_middle_A": [{"Ta": -0.24}, {"Ga": 0.13}]}, "ground_state": {"method": "r²SCAN", "program": "dft", "energy_above_hull_meV_per_atom": 0, "magnetic_order": "none"}, "notes_on_the_results": {"notes": ["Another cut of this face gives 2.61 J/m²."]}, "run_times": {"this_property": ["The learned potential PET-OMat, first guess at the structure, which DFT may not use (10 atoms): 9 s on 4 vCPUs (AMD EPYC).", "The learned potential PET-OMat, screening and relaxations of candidate slabs, 3 runs (at most 112 atoms): from 39 s (1 face) to 3.1 min (11 faces) on 16 vCPUs (AMD EPYC), summing to 4.6 min.", "r²SCAN relaxation in a fixed cell (50 atoms, 20 k-points, cell with vacuum, 6 steps): 7 s on one H100 GPU.", "r²SCAN relaxation in a fixed cell, 5 runs (cell with vacuum): from 43 s (20 atoms, 66 k-points, 6 steps) to 4.7 min (100 atoms, 12 k-points, 6 steps) on 16 vCPUs (AMD EPYC), summing to 7.7 min.", "r²SCAN single point, 9 runs: from 17 s (10 atoms, 1,280 k-points) to 2.4 min (50 atoms, 48 k-points, cell with vacuum) on 16 vCPUs (AMD EPYC), summing to 7.7 min.", "r²SCAN single point (10 atoms, 1,392 k-points): 1.8 min on 4 vCPUs (Intel Xeon 6975P-C).", "r²SCAN single point (100 atoms, 24 k-points, cell with vacuum): 8 s on one H100 GPU.", "Together these used 5.5 vCPU-hours and 15 s of an H100.", "These runs were for 6 cuts of its faces together."]}}